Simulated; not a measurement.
{"formula": "CaNi2(PO4)2", "space_group": "R-3", "property": "electric field gradients and quadrupole couplings", "method": {"name": "r²SCAN+U (U = 2.4 eV on Ni)", "program": "our DFT code", "known_error": "In our tests on 74 crystals, none a known magnet or with a U, 83 quadrupole couplings lay typically 10% from the measured ones, but small ones can be far off, and in four salts with nearly degenerate d orbitals Fe's Mössbauer splittings were mostly 1.6 to 3 times too large."}, "notes": ["The gradients are for atoms at rest. Vzz is the tensor's principal value of largest size. A coupling is the size of eQVzz/h, for the isotope's tabulated quadrupole moment Q (Stone, IAEA, INDC(NDS)-0833, 2021). A site's number counts its element's sites in the structure's order.", "The gradient at Ni is less sure than the known error says. In our repeats of gradients over 0.3 × 10²¹ V/m² that passed our other checks, our DFT code's and VASP's sizes differed by over a quarter at 17 of 48 sites of Ni and 12 of 44 of Ir, against 4% of all others.", "The gradients are those of the magnetic state, whose order, uneven filling of the orbitals or slight distortion can give a site a gradient or an asymmetry that the structure's symmetry forbids. Where it makes a site's atoms differ, the largest is given. An NQR line leaves out the hyperfine field of that order, which would split it.", "The remaining notes are on the crystal's structure and ground state.", "In our tests on oxides of divalent Mn or Ni, the gap in r²SCAN with a U was mostly too narrow, by up to 1.8 eV.", "r²SCAN+U can choose the wrong magnetic order, or give one to a crystal that really has none."], "caution": "The crystal's structure or ground state is in some doubt; see the notes after the results.", "values": {"sites": {"Ca": {"Vzz_1e21_V_per_m2": 1.13, "asymmetry": 0.0, "isotope": "43Ca", "quadrupole_coupling_size_MHz": 1.12, "highest_NQR_line_MHz": 0.24}, "Ni": {"Vzz_1e21_V_per_m2": 0.167, "asymmetry": 0.0, "isotope": "61Ni", "quadrupole_coupling_size_MHz": 0.652, "highest_NQR_line_MHz": 0.326}, "P": {"Vzz_1e21_V_per_m2": -3.44, "asymmetry": 0.0}, "O1": {"Vzz_1e21_V_per_m2": 6.84, "asymmetry": 0.0, "Vzz_axis": "along c (towards a neighbouring P)", "isotope": "17O", "quadrupole_coupling_size_MHz": 4.23, "highest_NQR_line_MHz": 1.27}, "O2": {"Vzz_1e21_V_per_m2": 9.65, "asymmetry": 0.29, "Vzz_axis": "towards a neighbouring P", "isotope": "17O", "quadrupole_coupling_size_MHz": 5.97, "highest_NQR_line_MHz": 1.76}}}, "structure": {"cell": {"a": 4.758, "c": 21.163}, "sites": [["Ca", "3a", 0, 0, 0], ["Ni", "6c", 0, 0, 0.1711], ["P", "6c", 0, 0, 0.4179], ["O", "6c", 0, 0, 0.3469], ["O", "18f", 0.0155, 0.3664, 0.2245]], "relaxed_in": "r²SCAN+U (U = 2.4 eV on Ni)", "starting_structure": "a calculated one from the Open Quantum Materials Database"}, "ground_state": {"method": "r²SCAN+U", "program": "our DFT code", "energy_above_hull_meV_per_atom": 42, "magnetic_order": "antiferromagnetic"}, "notes_on_the_results": {"notes": ["By Löwdin's projections, O1's p orbital along the axis of Vzz holds 1.58 electrons, and the two across it 1.75 each on average; O2's p orbital along the axis of Vzz holds 1.57 electrons, and the two across it 1.80 each on average. These counts move charge from anions to cations, so they compare only between sites with like neighbours, and to about 0.03 electron. In our tests such counts followed large changes of a gradient, but not always those of about 10%.", "The remaining notes are on the crystal's structure and ground state.", "Another structure of this formula, one from the Materials Project in space group C2/c, lies 29 meV per atom below the crystal.", "In rougher runs, whose k-points may differ, another magnetic order lies only 0.4 meV per Ni above the one that is given, and has a gap in r²SCAN+U that is about 0.3 eV narrower."]}, "run_times": {"this_property": ["Our DFT code, r²SCAN+U single point with electric field gradients (13 atoms, 320 k-points, spin-polarised): 27 s on 16 vCPUs (Intel Xeon).", "Our DFT code, r²SCAN+U single point (13 atoms, 320 k-points, spin-polarised): 29 s on 16 vCPUs (Intel Xeon).", "Together these used 15 vCPU-minutes."]}}